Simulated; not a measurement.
{"formula": "YNi2Ge", "space_group": "Pnma", "property": "plasma frequency and Fermi velocity", "method": {"name": "r²SCAN", "program": "The DFT code and BoltzTraP2 26.3.1", "known_error": "In our tests on 28 metals, its plasma frequencies missed the measured ones by 13% in the median and were mostly too high, most of all in the magnets Fe and FeSn, at 1.7 and 2.6 times the measured."}, "notes": ["BoltzTraP2 interpolated the bands from 945 irreducible k-points. The sums over the Fermi surface are at 300 K, without spin–orbit coupling. The plasma frequency is Drude's, unscreened. All electrons are taken to have one mean free path λ, which isn't calculated. Correlations that make electrons heavier are left out."], "values": {"plasma_frequency_eV": 2.29, "rms_fermi_velocity_1e5_m_per_s": 2.65, "resistivity_times_mean_free_path_1e-16_ohm_m2": 27.6, "lowest_plasma_frequency_eV": 1.68, "highest_plasma_frequency_eV": 2.97, "resistivity_times_mean_free_path_along_best_axis_1e-16_ohm_m2": 16.8, "resistivity_times_mean_free_path_along_worst_axis_1e-16_ohm_m2": 49.8}, "structure": {"cell": {"a": 7.124, "b": 6.433, "c": 5.483}, "sites": [["Y", "4c", 0.0319, 0.25, 0.1547], ["Ni", "8d", 0.1715, 0.0582, 0.5844], ["Ge", "4c", 0.375, 0.25, 0.8457]], "relaxed_in": "r²SCAN", "starting_structure": "a calculated one from the Alexandria database"}, "ground_state": {"method": "r²SCAN", "program": "dft", "energy_above_hull_meV_per_atom": 39, "magnetic_order": "none"}, "notes_on_the_results": {"notes": ["The plasma frequency is 2.97 eV along b, 2.03 along a and 1.68 along c, with a root mean square of 2.29. On their own k-mesh, these sums have 0.45 states per eV and atom at the Fermi level.", "The resistivity times λ is 16.8 × 10⁻¹⁶ Ω m² along b, 34.2 along a and 49.8 along c, with a harmonic mean of 27.6."]}, "run_times": {"this_property": ["r²SCAN single point with band energies, 8 runs (16 atoms, 180 k-points): from 7 s (bands at 63 k-points) to 42 s (bands at 472 k-points) on 16 vCPUs, summing to 3.5 min.", "BoltzTraP2, band interpolation and Boltzmann transport, 4 runs (16 atoms, 8 bands): from 2 s (63 irreducible k-points) to 7 s (945 irreducible k-points) on 4 vCPUs (AMD EPYC), summing to 14 s.", "Together these used 57 vCPU-minutes."]}}